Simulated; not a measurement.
{"material": "amorphous Si₅₂N₃₄H₁₄ at 2.393 g/cm³", "nominal_atomic_percent": {"H": 14.0, "N": 34.0, "Si": 52.0}, "how_its_cells_were_made": "Learned potentials (NEPs) cooled 6 melts of about 110 atoms (starting temperature 3300 to 4000 K) at 7.2 to 32 K/ps, at the stated density. Of several coolings of each, the amorphous one of lowest energy was annealed by the learned potential PET-MAD. The amorphous ones were 5 from NEP89 and 1 from the NEP fitted to PBEsol. VASP, in r²SCAN+rVV10 without spin, then relaxed each glass's atoms at 0 K. Springs hindered gas molecules from forming while it was hot. The density is an input. So fast a quench leaves far more dangling bonds than a real film has, and the composition may really crystallise or unmix.", "cell": "Number 2 of 6. One cell's values scatter about the glass's.", "atoms_in_the_cell": {"H": 15, "N": 37, "Si": 57}, "structure": {"method": "A learned potential's quench, last relaxed in r²SCAN+rVV10 by our DFT code.", "cubic_cell_side_angstrom": 11.399, "positions_angstrom": {"H": [[4.82, 4.36, 8.13], [4.87, 1.51, 8.39], [6.2, 0.33, 1.3], [9.21, 10.81, 8.15], [6.86, 2.09, 2.55], [2.0, 7.33, 1.94], [6.89, 9.35, 10.12], [11.24, 6.07, 6.56], [4.3, 10.61, 8.5], [6.18, 10.17, 6.52], [7.19, 8.5, 8.29], [0.58, 3.72, 2.36], [6.85, 3.07, 0.4], [6.92, 0.42, 9.11], [4.4, 3.62, 2.16]], "N": [[6.81, 7.35, 6.08], [0.55, 4.63, 8.87], [9.11, 6.05, 5.1], [2.8, 6.12, 9.69], [2.49, 0.4, 10.04], [6.8, 3.08, 9.18], [0.26, 11.34, 6.03], [7.25, 5.94, 0.05], [0.99, 10.33, 8.28], [11.26, 9.09, 10.44], [3.58, 0.12, 1.93], [2.67, 3.25, 9.85], [9.29, 10.52, 0.35], [1.18, 1.79, 7.98], [2.78, 8.91, 9.75], [3.1, 5.18, 3.71], [9.46, 7.84, 7.16], [6.87, 5.95, 8.59], [2.93, 9.93, 6.25], [11.21, 3.38, 11.25], [0.78, 7.53, 8.41], [4.56, 7.71, 7.84], [5.08, 7.53, 10.62], [0.57, 8.54, 5.97], [9.2, 10.13, 8.91], [8.95, 7.47, 9.84], [4.74, 10.39, 11.06], [9.12, 4.69, 9.82], [4.88, 6.13, 1.71], [2.01, 2.05, 0.93], [11.35, 6.27, 10.71], [4.64, 1.82, 11.21], [11.02, 0.58, 10.04], [7.4, 5.7, 2.8], [2.45, 4.74, 0.81], [4.9, 4.64, 10.8], [9.28, 2.88, 7.7]], "Si": [[2.93, 1.85, 10.85], [8.81, 8.53, 8.55], [9.61, 0.61, 1.28], [1.54, 5.3, 4.68], [1.15, 3.53, 1.01], [2.54, 1.85, 4.81], [8.14, 4.91, 4.18], [8.0, 1.17, 2.86], [4.84, 0.33, 0.75], [3.19, 4.71, 10.63], [1.2, 10.04, 6.58], [10.34, 7.67, 10.94], [5.37, 7.27, 5.0], [3.79, 7.54, 9.47], [5.54, 6.1, 0.1], [1.7, 3.39, 8.39], [10.37, 4.84, 4.76], [8.04, 6.02, 9.9], [8.54, 7.52, 5.72], [4.3, 5.09, 5.09], [10.36, 11.25, 4.88], [1.8, 8.47, 2.88], [0.69, 1.62, 6.28], [5.84, 9.07, 11.14], [3.57, 11.04, 5.02], [3.66, 4.92, 2.11], [10.79, 4.7, 10.22], [10.92, 9.15, 2.79], [10.22, 1.95, 10.86], [8.89, 1.61, 4.96], [5.88, 11.04, 5.32], [6.38, 3.92, 5.54], [8.37, 5.51, 1.36], [11.16, 7.47, 7.02], [2.19, 1.08, 2.38], [1.8, 7.59, 5.08], [3.7, 8.3, 6.27], [3.65, 9.97, 2.9], [6.24, 7.3, 7.7], [6.36, 1.52, 8.28], [6.06, 6.87, 2.77], [9.27, 8.92, 1.19], [5.75, 3.12, 10.83], [3.58, 10.47, 9.79], [7.27, 10.41, 3.5], [9.18, 9.33, 4.41], [1.1, 6.17, 9.37], [2.63, 3.89, 6.21], [1.12, 8.97, 9.29], [6.84, 1.63, 6.02], [10.2, 10.48, 10.3], [6.93, 8.83, 1.81], [11.38, 0.09, 2.74], [6.29, 4.4, 7.94], [8.76, 3.08, 9.23], [10.16, 3.01, 6.29], [1.04, 0.47, 9.06]]}}, "density": {"method": "It's an input.", "g_per_cm3": 2.39}, "pressure": {"method": "The static pressure at that density, in r²SCAN+rVV10 by our DFT code.", "known_error": "It was within 1.5 GPa of VASP's in 19 films. It depends on the quench, and isn't a prediction of a deposited film's stress.", "gpa": -1.3}, "thermal_conductivity": {"method": "Calculated by the harmonic theory of Allen and Feldman, in r²SCAN+rVV10 without spin, by our plane-wave PAW DFT code. That relaxed the cell's atoms again at its volume, to 0.003 eV/Å, and found its force constants by perturbation theory, at 500 eV and the k-point (¼, ¼, ¼). They were interpolated to 4×4×4 wavevectors, with the long-ranged forces of the Born charges. A mode's diffusivity sums its couplings to the others by the heat flux, and we gave that sum's delta function a Gaussian's standard deviation of 1.5 meV, which is four spacings of the lower half of the modes. The modes have Bose–Einstein statistics, and the structure is frozen at every temperature. Anharmonicity, the long free paths of sound waves, any electrons' heat and a film's interfaces are left out.", "known_error": "It failed its check, and can read far too low. For 17 films of silicon nitride, silicon and carbon at room temperature, it gave a median 0.7 of the measured value, and 0.4 to 1.0 for eight in ten. It told them apart no better than one constant does. Hydrogenated silicon came out at a third of the measured value, and a bulk diamond-like carbon at under a tenth. Three carbon films read 0.8 to 1.5 at room temperature, and 0.4 to 0.9 at 100 K.", "cautions": ["Some of these results are doubtful; see the notes after them."], "at_300_k_w_per_m_k": 0.826, "along_x_y_and_z_at_300_k_w_per_m_k": [0.805, 0.913, 0.759], "by_temperature_w_per_m_k": {"100 K": 0.388, "150 K": 0.564, "200 K": 0.684, "250 K": 0.767, "300 K": 0.826, "400 K": 0.901, "500 K": 0.944, "600 K": 0.971}, "notes_on_the_results": {"cautions": ["In this cell, halving or doubling the Gaussian changes the value at 100 K by 13%."]}}, "dielectric_response": {"method": "Perturbation theory in r²SCAN+rVV10 by our DFT code, on a shifted 2×2×2 mesh, with the ions' part from the harmonic modes at Γ. One soft mode can dominate that part in a cell.", "known_error": "These weren't checked against measurements, and defect levels in a quenched cell's gap can inflate them. In 16 cells the electronic constant was a median 7% above that of a method in VASP, and the static one 11%.", "electronic_dielectric_constant": 7.04, "static_dielectric_constant": 10.1, "mean_born_charges_e": {"H": -0.49, "N": -2.83, "Si": 1.97}}, "run_times": ["r²SCAN+rVV10 relaxation, perturbation theory with a field and Allen–Feldman sums in our DFT code (109 atoms): 758 s on 16 vCPUs (AMD EPYC)."]}